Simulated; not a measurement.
{"formula": "AuTeI", "space_group": "P2_1/c", "property": "the gap in a hybrid whose share of exact exchange follows the crystal's screening", "method": {"name": "a dielectric-dependent hybrid, starting from the crystal as relaxed in r²SCAN+rVV10", "program": "dft", "run_in": "DD-r²SCANH with spin–orbit coupling", "in_general": "DD-r²SCANH is r²SCAN with a share 1/ε∞ of exact exchange at every range. Elements beyond Ni bring spin–orbit coupling, except beside some lanthanides. Zero-point motion, narrowing wide gaps by up to 1 eV, is omitted. Allowing for both, over 39 solids (Riemelmoser et al., 2026, Nat. Commun. 17, 8323) its mean error was 0.1 eV for gaps under 4.5 eV and 0.4 above. HSE06 rivals it only below 2 eV. The DFT code gives the permittivity and the levels, and our own scripts find the band edges among them.", "caveats": ["This hybrid has no fitted number, but its authors chose r²SCAN as its base by agreement with measured band gaps, and this crystal may have been among those compared."]}, "caution": "Some of these results are doubtful; see the notes after them.", "values": {"band_gap_by_DD-r²SCANH_in_eV": 1.21, "excess_of_the_least_direct_gap_over_the_band_gap_by_DD-r²SCANH_in_eV": 0.13, "electronic_permittivity_by_r²SCAN": 11.62}, "structure": {"cell": {"a": 7.282, "b": 7.672, "c": 7.309, "beta": 105.5}, "sites": [["Au", "4e", 0.0312, 0.1372, 0.2663], ["Te", "4e", 0.1764, 0.634, 0.9862], ["I", "4e", 0.3214, 0.0899, 0.1063]], "relaxed_in": "r²SCAN+rVV10", "starting_structure": "a measured one from the Crystallography Open Database"}, "notes_on_the_results": {"notes": ["The DFT code calculated the crystal as relaxed in r²SCAN+rVV10, with no atom moved, in the dielectric-dependent hybrid DD-r²SCANH, which here is r²SCAN with 8.6% exact exchange at every range.", "That share is the inverse of the electronic permittivity, which by perturbation theory in r²SCAN is 11.6, the mean of the principal values 7.1, 12.8 and 15.0. One share is a rough description of screening that differs so much by direction.", "Band gap in DD-r²SCANH, with spin–orbit coupling: 1.21 eV, indirect, from a point near k = (0.19, 0, 0.15) to a point near k = (0, 0.4, 0). The least direct gap is 1.34 eV, at a point near k = (0.03, 0.39, 0.08). Without the coupling the band gap is 1.41 eV. The change that the coupling makes was found on a coarser k-mesh. Here k is in the reciprocal axes of the conventional cell."]}, "run_times": {"this_calculation": ["r²SCAN DFPT permittivity and Born charges with their ground state (12 atoms, 60 k-points, 60-point k-mesh for the density and further k-points of its own for the field's response): 2.4 min on 16 vCPUs (Intel Xeon).", "r²SCAN-based global hybrid single point with band energies (12 atoms, 40 k-points, bands at 10 k-points): 2.1 min on 32 vCPUs (AMD EPYC).", "r²SCAN-based global hybrid single point with band energies (12 atoms, 12 k-points, bands at 12 k-points): 1.8 min on 16 vCPUs (AMD EPYC).", "r²SCAN+SOC single point with band energies (12 atoms, 16 k-points, with a search for the band edges over many further k-points): 26 s on 16 vCPUs (Intel Xeon).", "r²SCAN-based global hybrid+SOC single point with band energies (12 atoms, 12 k-points, bands at 4 k-points): 5.9 min on 32 vCPUs (Intel Xeon).", "Together these used 5.5 vCPU-hours."]}}